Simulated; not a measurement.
{"material": "Pm-3m BaNbO₃(100) on I4/m Ti₄O₅(001)", "family": "joints between two conductors", "design": {"substrate": "Ti4O5", "film": "BaNbO3", "fit": 1}, "method": "One abrupt interface between two stoichiometric slabs in vacuum, at 0 K, with the film strained to the substrate. Indices are on the axes of each space group's standard setting. Each crystal was relaxed beforehand in r²SCAN+rVV10 in VASP. The learned potential PET-MAD ranked its faces and endings, and with D3 chose the arrangement, and but for magnetic metals and some other magnets set the film's thinning and inner displacements and each slab's far face, which DFT holds as they are. r²SCAN+rVV10 in our DFT code (PAW, 480 eV, dipole correction) relaxed up to 6 Å on each side of the interface, and the same atoms of each slab alone, for up to three pairs of endings. The values are those of the pair with the highest work of separation less the cost of its two cuts, which is the potential's less what the bare slabs gain in DFT.", "check_against_measurements": {"summary": "The works were compared with published values for 30 pairs. The 6 pairs of solid elements, whose values rest on estimated surface energies, were 0.27 J/m² off (root mean square), but the 24 of a metal on a carbide, nitride or boride, mostly measured as liquid drops and then raised by 28% (the median by which the solid metals' calculated surface energies exceed their liquids' measured surface tensions), were 1.3 J/m² too high on average, and their differences hardly beat predicting none (1.15 against 1.26 J/m²). The work functions of 41 faces, nearly all of elements, were 0.31 eV off, and 0.11 eV too low on average. Works between other compounds, and the distance, are unchecked. About a fifth of the library was added after this comparison: most of its magnets, ordered alloys and semimetals, every crystal of over 24 atoms, and those with Pr, Nd or a noble gas.", "properties": {"work of separation": {"bar": "missed, with an error in a change of 1.18 J/m², against a bar of 0.45 and 1.44 for predicting no change", "least_change_taken_as_resolved": "1.45 J/m²"}, "contact potential": {"bar": "missed, with an error in a change of 0.41 eV, against a bar of 0.30 and 0.82 for predicting no change", "least_change_taken_as_resolved": "0.45 eV"}}}, "warnings": ["BaNbO₃ is taken to have no magnetic order, and so has no spin here, whether or not r²SCAN would give it a moment.", "Nothing tests how far the two crystals would react in time, or whether this interface could be grown. Other faces, endings or oxygen contents can give very different values."], "substrate": {"formula": "Ti4O5", "space_group": "I4/m", "lattice_lengths_A": [6.59, 6.59, 4.143], "face": "(001)", "cells_in_the_ending": 1, "outer_planes_before_relaxing": "Ti₄O₅, Ti₄O₅ at 2.1 Å", "on_the_relaxed_bare_face": "each element's outermost atom lies at a depth of 0.0 Å for O and 0.3 Å for Ti", "bare_work_function_eV": 2.06}, "film": {"formula": "BaNbO3", "space_group": "Pm-3m", "lattice_lengths_A": [4.087, 4.087, 4.087], "face": "(100)", "cells_in_the_ending": 1, "outer_planes_before_relaxing": "NbO₂, BaO at 2.0 Å", "on_the_relaxed_bare_face": "each element's outermost atom lies at a depth of 0.0 Å for O, 0.1 Å for Nb and 1.9 Å for Ba", "note": "The lattice lengths are the unstrained crystal's, and the bare levels the strained film's.", "bare_work_function_eV": 2.52}, "fit": "5 cells of BaNbO₃(100) on 2 of Ti₄O₅(001), with [02-1] along [110], in 86.9 Å² and 183 atoms; the film is strained by +2.0% and +2.0% in the plane and −0.9% along its normal", "values": {"work_of_separation_J_per_m2": 3.21, "shortest_distance_across_A": 1.97, "contact_potential_eV": 0.46}, "standard_errors": {}, "definitions": {"work_of_separation_J_per_m2": "The energy to part the interface into two relaxed slabs, with the film still strained.", "shortest_distance_across_A": "The shortest distance between an atom of the substrate and one of the film.", "contact_potential_eV": "The film's work function less the substrate's, on the bare faces that join."}, "search": ["the learned potential PET-MAD, with D3's dispersion, relaxed 32 placings of 2 pairs of endings, and has a work of separation of 3.36 J/m² for this one", "Ti₄O₅ ends, before relaxing and in one cell of its face, in Ti₄O₅, Ti₄O₅ at 2.1 Å", "BaNbO₃ ends, before relaxing and in one cell of its face, in NbO₂, BaO at 2.0 Å"], "other_endings": [], "bonding": "shortest distance across 1.97 Å (O–Ti, the film's atom first); contacts within 1.17 times their covalent radii and 0.7 Å of both atoms' shortest: O–Ti 9.2 per nm² at 1.97–2.04 Å, Nb–O 5.8 per nm² at 2.15–2.26 Å, Nb–Ti 2.3 per nm² at 2.73 Å", "structure": {"cell_A": [[6.59, 6.59, 0.0], [-6.59, 6.59, 0.0], [0.0, 0.0, 35.84]], "symbols": "Ti Ti Ti Ti O O O O O Ti Ti Ti Ti O O O O O Ti Ti Ti Ti O O O O O Ti Ti Ti Ti O O O O O Ti Ti Ti Ti O O O O O Ti Ti Ti Ti O O O O O Ti Ti Ti Ti O O O O O Ti Ti Ti Ti O O O O O Ti Ti Ti Ti O O O O O Ti Ti Ti Ti O O O O O Ti Ti Ti Ti O O O O O Ti Ti Ti Ti O O O O O Ba O Nb O O Ba O Nb O O Ba O Nb O O Ba O Nb O O Ba O Nb O O Ba O Nb O O Ba O Nb O O Ba O Nb O O Ba O Nb O O Ba O Nb O O Ba O Nb O O Ba O Nb O O Ba O Nb O O Ba O Nb O O Ba O Nb O O", "substrate_atoms": 108, "positions_from_the_learned_potential_A": [[-1.4, 10.6, 6.9], [1.37, 2.57, 6.9], [-2.5, 7.86, 6.92], [2.46, 5.3, 6.92], [3.28, 3.29, 6.65], [0.59, 4.48, 6.65], [-0.62, 8.69, 6.66], [4.5, 5.88, 6.65], [-4.53, 7.3, 6.65], [-4.7, 7.16, 8.74], [4.68, 6.03, 8.74], [0.77, 4.71, 8.74], [-0.79, 8.45, 8.75], [6.58, 6.58, 8.82], [-2.79, 7.95, 8.9], [2.76, 5.23, 8.91], [1.23, 2.61, 8.83], [-1.25, 10.57, 8.83], [-1.42, 10.54, 10.92], [1.41, 2.63, 10.92], [-2.56, 8.02, 10.91], [2.55, 5.15, 10.92], [-3.3, 9.88, 10.93], [0.58, 4.58, 10.86], [-0.59, 8.6, 10.86], [4.53, 5.95, 10.88], [-4.54, 7.23, 10.88], [-4.76, 7.32, 12.99], [4.74, 5.85, 13.0], [0.82, 4.76, 12.92], [-0.81, 8.41, 12.94], [-0.0, 13.17, 12.94], [-2.81, 7.97, 12.89], [2.8, 5.22, 12.9], [1.27, 2.72, 12.93], [-1.26, 10.47, 12.93], [-1.47, 10.65, 14.95], [1.46, 2.53, 14.94], [-2.61, 7.91, 14.9], [2.68, 5.23, 14.92], [-3.29, 9.86, 14.98], [0.71, 4.49, 14.99], [-0.68, 8.68, 14.99], [4.62, 6.04, 15.06], [-4.57, 7.15, 15.04], [-4.63, 7.2, 17.18], [4.66, 5.93, 17.19], [0.75, 4.74, 17.12], [-0.73, 8.43, 17.12], [0.01, 0.01, 17.17], [-2.63, 7.75, 16.97], [2.66, 5.43, 16.98], [1.35, 2.65, 17.0], [-1.32, 10.52, 16.99], [-1.4, 4.01, 6.9], [1.37, 9.17, 6.9], [4.1, 7.86, 6.92], [-4.13, 5.3, 6.92], [3.28, 9.88, 6.65], [0.59, 11.07, 6.65], [-0.62, 2.1, 6.66], [-2.09, 5.88, 6.65], [2.06, 7.3, 6.65], [1.89, 7.16, 8.74], [-1.91, 6.03, 8.74], [0.77, 11.3, 8.74], [-0.79, 1.86, 8.75], [-0.01, 6.58, 8.82], [3.8, 7.95, 8.9], [-3.83, 5.23, 8.91], [1.23, 9.2, 8.83], [-1.25, 3.98, 8.83], [-1.42, 3.95, 10.92], [1.41, 9.23, 10.92], [4.03, 8.02, 10.91], [-4.04, 5.15, 10.92], [3.29, 9.88, 10.93], [0.58, 11.17, 10.86], [-0.59, 2.01, 10.86], [-2.06, 5.95, 10.88], [2.05, 7.23, 10.88], [1.89, 7.12, 12.95], [-1.89, 6.08, 12.95], [0.74, 11.23, 12.99], [-0.71, 1.94, 13.0], [0.01, 6.59, 12.97], [3.92, 7.81, 12.93], [-3.9, 5.37, 12.93], [1.21, 9.14, 12.92], [-1.21, 4.03, 12.92], [-1.37, 3.84, 14.94], [1.4, 9.33, 14.94], [4.11, 8.06, 14.94], [-4.09, 5.11, 14.94], [-3.28, 3.29, 14.91], [0.52, 11.22, 15.07], [-0.5, 1.95, 15.08], [-2.08, 5.85, 14.99], [2.11, 7.32, 14.99], [1.86, 7.32, 17.11], [-1.83, 5.86, 17.12], [0.72, 11.26, 17.17], [-0.7, 1.94, 17.18], [0.02, 6.59, 16.73], [3.9, 7.95, 16.98], [-3.86, 5.21, 16.97], [1.17, 9.24, 16.97], [-1.15, 3.94, 16.97], [-2.63, 7.94, 29.06], [1.31, 2.66, 29.19], [1.32, 2.66, 27.21], [3.3, 3.32, 27.21], [-4.61, 7.27, 27.2], [-2.64, 7.93, 25.13], [1.32, 2.66, 25.18], [1.33, 2.66, 23.13], [3.3, 3.32, 23.17], [-4.61, 7.27, 23.16], [-2.61, 7.91, 21.04], [1.36, 2.66, 21.16], [1.41, 2.63, 19.11], [3.29, 3.32, 19.2], [-4.59, 7.24, 19.22], [2.64, 5.3, 29.06], [-0.0, 6.61, 29.19], [0.0, 6.61, 27.21], [1.98, 7.28, 27.21], [0.66, 4.64, 27.2], [2.64, 5.29, 25.13], [0.0, 6.62, 25.18], [0.0, 6.62, 23.12], [1.98, 7.28, 23.15], [0.67, 4.64, 23.16], [2.62, 5.32, 21.05], [0.0, 6.62, 21.15], [0.01, 6.61, 18.98], [2.01, 7.33, 19.12], [0.72, 4.61, 19.13], [0.01, 0.03, 29.06], [3.95, 7.93, 29.19], [3.96, 7.93, 27.21], [-0.66, 2.0, 27.21], [4.62, 5.96, 27.2], [0.0, 0.02, 25.13], [3.96, 7.93, 25.18], [3.96, 7.94, 23.13], [-0.65, 2.01, 23.16], [4.61, 5.96, 23.16], [0.0, 0.02, 21.08], [3.96, 7.97, 21.16], [4.0, 8.02, 19.1], [-0.6, 2.03, 19.22], [4.58, 6.0, 19.22], [-1.31, 3.98, 29.06], [-3.96, 5.29, 29.19], [-3.95, 5.3, 27.21], [-1.97, 5.96, 27.21], [-3.29, 3.32, 27.2], [-1.32, 3.98, 25.13], [-3.95, 5.3, 25.18], [-3.95, 5.29, 23.13], [-1.97, 5.95, 23.15], [-3.29, 3.32, 23.17], [-1.3, 4.0, 21.05], [-3.97, 5.27, 21.16], [-3.99, 5.22, 19.09], [-2.0, 5.89, 19.12], [-3.29, 3.31, 19.2], [1.32, 9.25, 29.06], [-1.32, 10.57, 29.19], [-1.31, 10.57, 27.21], [0.66, 11.23, 27.21], [-0.66, 8.59, 27.2], [1.32, 9.25, 25.13], [-1.32, 10.57, 25.18], [-1.32, 10.57, 23.13], [0.65, 11.23, 23.16], [-0.66, 8.59, 23.15], [1.3, 9.23, 21.03], [-1.35, 10.58, 21.16], [-1.41, 10.6, 19.1], [0.6, 11.19, 19.21], [-0.72, 8.61, 19.12]], "relaxed_positions_A": [[-1.4, 10.6, 6.9], [1.37, 2.57, 6.9], [-2.5, 7.86, 6.92], [2.46, 5.3, 6.92], [3.28, 3.29, 6.65], [0.59, 4.48, 6.65], [-0.62, 8.69, 6.66], [4.5, 5.88, 6.65], [-4.53, 7.3, 6.65], [-4.7, 7.16, 8.74], [4.68, 6.03, 8.74], [0.77, 4.71, 8.74], [-0.79, 8.45, 8.75], [6.58, 6.58, 8.82], [-2.79, 7.95, 8.9], [2.76, 5.23, 8.91], [1.23, 2.61, 8.83], [-1.25, 10.57, 8.83], [-1.42, 10.54, 10.92], [1.41, 2.63, 10.92], [-2.56, 8.02, 10.91], [2.55, 5.15, 10.92], [-3.3, 9.88, 10.93], [0.58, 4.58, 10.86], [-0.59, 8.6, 10.86], [4.53, 5.95, 10.88], [-4.54, 7.23, 10.88], [-4.74, 7.26, 12.98], [4.74, 5.9, 12.98], [0.76, 4.73, 12.97], [-0.76, 8.43, 12.97], [-0.01, 13.18, 12.95], [-2.76, 7.93, 12.89], [2.76, 5.25, 12.91], [1.23, 2.67, 12.94], [-1.23, 10.49, 12.94], [-1.44, 10.59, 14.96], [1.44, 2.58, 14.96], [-2.55, 7.94, 14.91], [2.58, 5.19, 14.92], [-3.29, 9.87, 15.0], [0.63, 4.51, 15.04], [-0.63, 8.65, 15.04], [4.54, 5.97, 15.06], [-4.53, 7.2, 15.06], [-4.67, 7.24, 17.2], [4.67, 5.88, 17.21], [0.72, 4.74, 17.19], [-0.71, 8.42, 17.2], [-0.01, -0.0, 17.16], [-2.62, 7.75, 16.97], [2.63, 5.41, 16.98], [1.28, 2.67, 17.03], [-1.28, 10.48, 17.02], [-1.4, 4.01, 6.9], [1.37, 9.17, 6.9], [4.1, 7.86, 6.92], [-4.13, 5.3, 6.92], [3.28, 9.88, 6.65], [0.59, 11.07, 6.65], [-0.62, 2.1, 6.66], [-2.09, 5.88, 6.65], [2.06, 7.3, 6.65], [1.89, 7.16, 8.74], [-1.91, 6.03, 8.74], [0.77, 11.3, 8.74], [-0.79, 1.86, 8.75], [-0.01, 6.58, 8.82], [3.8, 7.95, 8.9], [-3.83, 5.23, 8.91], [1.23, 9.2, 8.83], [-1.25, 3.98, 8.83], [-1.42, 3.95, 10.92], [1.41, 9.23, 10.92], [4.03, 8.02, 10.91], [-4.04, 5.15, 10.92], [3.29, 9.88, 10.93], [0.58, 11.17, 10.86], [-0.59, 2.01, 10.86], [-2.06, 5.95, 10.88], [2.05, 7.23, 10.88], [1.88, 7.19, 12.98], [-1.88, 6.0, 12.98], [0.75, 11.29, 12.98], [-0.76, 1.89, 12.99], [0.0, 6.58, 12.96], [3.87, 7.85, 12.93], [-3.86, 5.31, 12.93], [1.24, 9.21, 12.92], [-1.24, 3.97, 12.92], [-1.4, 3.91, 14.95], [1.4, 9.24, 14.95], [4.06, 8.02, 14.95], [-4.05, 5.15, 14.95], [-3.3, 3.28, 15.0], [0.57, 11.17, 15.08], [-0.56, 1.98, 15.08], [-2.08, 5.88, 15.05], [2.08, 7.26, 15.04], [1.84, 7.3, 17.19], [-1.84, 5.87, 17.19], [0.72, 11.27, 17.2], [-0.72, 1.91, 17.21], [0.0, 6.58, 16.8], [3.89, 7.87, 17.01], [-3.87, 5.27, 17.0], [1.17, 9.22, 16.98], [-1.17, 3.94, 16.99], [-2.63, 7.92, 29.11], [1.31, 2.64, 29.25], [1.32, 2.64, 27.27], [3.3, 3.3, 27.26], [-4.61, 7.26, 27.26], [-2.64, 7.91, 25.19], [1.32, 2.64, 25.23], [1.33, 2.64, 23.21], [3.3, 3.3, 23.22], [-4.61, 7.25, 23.22], [-2.61, 7.88, 21.14], [1.36, 2.63, 21.19], [1.44, 2.59, 19.18], [3.29, 3.3, 19.25], [-4.56, 7.2, 19.24], [2.64, 5.28, 29.11], [-0.01, 6.6, 29.25], [0.0, 6.6, 27.27], [1.98, 7.26, 27.26], [0.66, 4.62, 27.26], [2.64, 5.28, 25.19], [0.0, 6.6, 25.23], [0.0, 6.6, 23.2], [1.98, 7.26, 23.21], [0.67, 4.62, 23.22], [2.61, 5.32, 21.15], [0.0, 6.59, 21.18], [0.0, 6.59, 19.06], [1.99, 7.31, 19.16], [0.72, 4.6, 19.17], [0.0, 0.01, 29.11], [3.95, 7.91, 29.25], [3.96, 7.92, 27.27], [-0.66, 1.99, 27.26], [4.61, 5.94, 27.26], [-0.0, 0.01, 25.19], [3.95, 7.92, 25.23], [3.96, 7.93, 23.21], [-0.66, 1.99, 23.22], [4.61, 5.94, 23.22], [-0.0, 0.0, 21.17], [3.98, 7.95, 21.2], [4.01, 8.03, 19.15], [-0.58, 2.02, 19.24], [4.56, 6.01, 19.24], [-1.31, 3.97, 29.11], [-3.96, 5.28, 29.25], [-3.95, 5.28, 27.27], [-1.98, 5.94, 27.26], [-3.29, 3.3, 27.26], [-1.32, 3.96, 25.19], [-3.95, 5.28, 25.23], [-3.96, 5.27, 23.2], [-1.98, 5.93, 23.21], [-3.3, 3.3, 23.22], [-1.3, 3.98, 21.14], [-3.98, 5.24, 21.2], [-4.02, 5.18, 19.14], [-1.99, 5.87, 19.16], [-3.3, 3.3, 19.25], [1.32, 9.24, 29.11], [-1.32, 10.55, 29.25], [-1.32, 10.55, 27.27], [0.66, 11.21, 27.26], [-0.66, 8.58, 27.26], [1.32, 9.23, 25.19], [-1.32, 10.55, 25.23], [-1.33, 10.55, 23.21], [0.66, 11.21, 23.22], [-0.67, 8.57, 23.21], [1.29, 9.21, 21.13], [-1.36, 10.57, 21.2], [-1.44, 10.6, 19.16], [0.58, 11.17, 19.23], [-0.72, 8.58, 19.16]], "largest_force_eV_per_A": 0.078}, "run_times": ["structure search with the learned potential PET-MAD and D3 (183 atoms): 347 s on 16 vCPUs (AMD EPYC).", "r²SCAN+rVV10 relaxation of a slab in our DFT code, 2 runs (75 to 183 atoms): 217 to 3,215 s each on 16 vCPUs (Intel Xeon).", "r²SCAN+rVV10 single point of a slab in our DFT code, 2 runs (75 to 183 atoms): 271 to 4,573 s each on 16 vCPUs (Intel Xeon).", "r²SCAN+rVV10 relaxation of a slab in our DFT code (108 atoms): 149 s on 16 vCPUs (AMD EPYC).", "r²SCAN+rVV10 single point of a slab in our DFT code (108 atoms): 147 s on 16 vCPUs (Intel Xeon)."]}